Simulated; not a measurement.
{"formula": "Ba2GaSe4", "space_group": "P2_1/c", "property": "relaxed structure and formation energy", "method": {"name": "r²SCAN+rVV10", "program": "dft", "known_error": "On compounds with a large volume per atom in our tests, it missed measured formation enthalpies by 0.06 eV per atom and volumes by 1.7% on average. Its competing phases and elements may have used any of our builds. Put on one zero, their energies agreed within 0.13 meV per atom in nine of ten, but about one magnetic run in fifty ended in another state."}, "notes": ["A learned potential took the relaxation's first steps, and DFT finished it. No distortion of lower symmetry was looked for, except any that an order of spins or orbitals brings, so the crystal may be unstable against one.", "The hull is built from a list of measured and predicted phases of these elements, in the same method. Most of those were relaxed by a learned potential and then loosely by DFT, which in a few left the potential's cell as it was.", "A label such as Ba1 counts that element's sites, in the structure's order.", "The formation energy is relative to bcc Ba, α-Ga and trigonal Se.", "Our list of phases has no other structure of this formula, so none was compared.", "The gap in r²SCAN+rVV10 is typically 20 to 30% too narrow, by our tests."], "values": {"formation_energy_eV_per_atom": -1.69, "energy_above_hull_meV_per_atom": 0, "cohesive_energy_eV_per_atom": 4.3, "band_gap_eV": 1.29, "gap_is_direct": true, "least_direct_gap_eV": 1.29, "density_g_per_cm3": 5.16, "volume_Å3_per_atom": 30.38, "magnetic_order": "none", "dimensions_of_bonding": 3, "is_polar": false, "nearest_neighbours_Å": {"Ga–Se": 2.35, "Se–Se": 2.39, "Ba–Se": 3.23}, "neighbours": {"Ba1": "9 Se at 3.24 to 3.66 Å", "Ba2": "8 Se at 3.23 to 3.49 Å", "Ba3": "8 Se at 3.28 to 3.61 Å [BaSe₈ triangular dodecahedron]", "Ba4": "8 Se (7 at 3.26 to 3.45 and 1 at 4.18 Å) and 1 Ga at 3.85 Å [1 more Se at 4.51 Å]", "Ga1 and Ga2": "4 Se at 2.35 to 2.47 Å [GaSe₄ tetrahedron, angles 100 to 126°]", "Se1 and Se8": "1 Ga at 2.35 to 2.38 Å and 4 Ba at 3.23 to 3.66 Å", "Se2": "1 Ga at 2.44 Å and 5 Ba at 3.24 to 3.51 Å", "Se3 and Se4": "1 Se at 2.39 Å and 5 Ba at 3.26 to 3.61 Å", "Se5": "2 Ga at 2.44 and 2.47 Å (114° apart) and 3 Ba (1 at 3.24, 1 at 3.37 and 1 at 3.45 Å)", "Se6": "2 Ga at 2.40 and 2.44 Å (114° apart) and 2 Ba at 3.28 and 3.37 Å", "Se7": "1 Ga at 2.37 Å and 5 Ba (4 at 3.28 to 3.43 and 1 at 4.18 Å)"}, "lowest_mixture_of_other_formulas": [{"formula": "Ba5Ga2Se8", "space_group": "Cmce", "share_of_atoms": 0.536, "formation_energy_eV_per_atom": -1.884, "structure_is_from": "the Materials Project"}, {"formula": "Ba2Ga2Se5", "space_group": "Pbca", "share_of_atoms": 0.321, "formation_energy_eV_per_atom": -1.531, "structure_is_by_analogy": true}, {"formula": "BaSe3", "space_group": "P-42_1m", "share_of_atoms": 0.143, "formation_energy_eV_per_atom": -1.266, "structure_is_from": "the Materials Project"}], "energy_above_that_mixture_meV_per_atom": -7}, "measured": ["Measured: band gap 1.63 eV (UV/vis/NIR diffuse reflectance)."], "structure": {"cell": {"a": 13.229, "b": 6.438, "c": 20.62, "beta": 104.36}, "sites": [["Ba", "4e", 0.0264, 0.2316, 0.1873], ["Ba", "4e", 0.1188, 0.2373, 0.4621], ["Ba", "4e", 0.3534, 0.7437, 0.451], ["Ba", "4e", 0.3929, 0.2353, 0.2839], ["Ga", "4e", 0.1964, 0.6826, 0.6], ["Ga", "4e", 0.3858, 0.1767, 0.5982], ["Se", "4e", 0.0809, 0.7264, 0.1653], ["Se", "4e", 0.1092, 0.7355, 0.4823], ["Se", "4e", 0.1868, 0.049, 0.3255], ["Se", "4e", 0.1879, 0.0795, 0.8248], ["Se", "4e", 0.2289, 0.1893, 0.1261], ["Se", "4e", 0.3727, 0.6953, 0.1161], ["Se", "4e", 0.3844, 0.2461, 0.4852], ["Se", "4e", 0.4571, 0.7354, 0.3214]], "relaxed_in": "r²SCAN+rVV10", "before_relaxation": {"source": "a calculated one from the Materials Project", "space_group": "P2_1/c", "cell": {"a": 13.436, "b": 6.541, "c": 21.035, "beta": 104.29}, "sites": [["Ba", "4e", 0.0275, 0.2315, 0.1876], ["Ba", "4e", 0.1184, 0.2372, 0.462], ["Ba", "4e", 0.3542, 0.7432, 0.4515], ["Ba", "4e", 0.3932, 0.235, 0.2838], ["Ga", "4e", 0.1965, 0.6831, 0.5998], ["Ga", "4e", 0.3849, 0.1769, 0.5982], ["Se", "4e", 0.0793, 0.7272, 0.1644], ["Se", "4e", 0.1108, 0.735, 0.4827], ["Se", "4e", 0.1867, 0.0503, 0.3258], ["Se", "4e", 0.1879, 0.0802, 0.8251], ["Se", "4e", 0.2286, 0.1868, 0.1258], ["Se", "4e", 0.3726, 0.693, 0.1157], ["Se", "4e", 0.3837, 0.2453, 0.4857], ["Se", "4e", 0.4579, 0.7362, 0.3218]]}}, "notes_on_the_results": {"notes": ["Its formula gives only the ratio of its atoms. Judged by their distances, some form Se2 groups.", "Through its 8 to 9 Se, each Ba shares faces with 4 to 7 Ba, edges with 1 to 3 Ba and 1 to 3 Ga, and corners with 5 to 7 Ba and 1 to 4 Ga. Through its 4 Se, Ga1 shares edges with 4 Ba, and corners with 6 Ba and 2 Ga (Ga–Se–Ga 114°). Through its 4 Se, Ga2 shares edges with 5 Ba, and corners with 4 Ba and 2 Ga (Ga–Se–Ga 114°).", "The relaxed crystal is itself among the listed phases, one from the Materials Project, and the Materials Project or the COD lists a sample in its space group.", "No moments survive from a start with parallel spins.", "The band gap is direct, at the zone-boundary point k = (0, 0.5, 0). Here k is in the reciprocal axes of the conventional cell."]}, "run_times": {"relaxation_and_ground_state": ["The learned potential PET-MAD, first guess at the structure, which DFT may not use (56 atoms): 14 s on 4 vCPUs (AMD EPYC).", "r²SCAN+rVV10 single point, 2 runs (56 atoms): 30 s (24 k-points) and 55 s (8 k-points, spin-polarised) on 16 vCPUs.", "r²SCAN+rVV10 relaxation (56 atoms, 8 k-points, 7 steps): 72 s on 16 vCPUs (Intel Xeon).", "r²SCAN+rVV10 single point with band energies, 2 runs (56 atoms, 8 k-points): 65 s (bands at 33 k-points) and 77 s (bands at 34 k-points) on 16 vCPUs (AMD EPYC).", "Together these used 81 vCPU-minutes."]}}